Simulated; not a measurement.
{"formula": "Ca3MoO6", "space_group": "P2_1/c", "property": "pair of antisites", "of": {"defect": "Ca and Mo on each other's sites", "charge": 0}, "method": {"name": "r²SCAN supercell, relaxed in a fixed cell", "program": "dft", "known_error": "It wasn't checked against measurement; in our tests larger cells changed it by up to 0.52 eV, and may change it by more where the two atoms aren't neighbours or leave their sites."}, "notes": ["Two nearby atoms of unlike elements, from among Ca and Mo, were exchanged in a supercell of 80 atoms that repeats every 11.0 Å, and all atoms were relaxed in the fixed cell.", "Only the neutral defect was calculated, though in a crystal with a gap a charged one may cost less.", "An element's sites are numbered in the order in which the structure lists them.", "The remaining notes are on the crystal's structure and ground state.", "The gap in r²SCAN is typically 20 to 30% too narrow, by our tests."], "caution": "The crystal's structure or ground state is in some doubt; see the notes after the results.", "values": {"energy_to_exchange_two_nearby_atoms_eV": 3.82}, "structure": {"cell": {"a": 5.513, "b": 5.811, "c": 9.677, "beta": 124.51}, "sites": [["Ca", "2a", 0, 0, 0], ["Ca", "4e", 0.2262, 0.0601, 0.7433], ["Mo", "2d", 0.5, 0, 0.5], ["O", "4e", 0.1657, 0.1753, 0.4492], ["O", "4e", 0.2607, 0.725, 0.4279], ["O", "4e", 0.3914, 0.054, 0.2753]], "relaxed_in": "r²SCAN", "starting_structure": "a calculated one from the Alexandria database"}, "ground_state": {"method": "r²SCAN", "program": "dft", "energy_above_hull_meV_per_atom": 8, "magnetic_order": "none"}, "notes_on_the_results": {"notes": ["The cheapest pair is Ca2–Mo (3.28 Å), whose exchange takes 3.82 eV.", "The mean distance to the atoms that were nearest to each site goes from 2.39 to 2.25 Å with Mo on Ca2's site (5 O, which end at 1.88 to 3.56 Å) and from 1.92 to 2.27 Å with Ca on Mo's site (6 O, which end at 2.21 to 2.36 Å). Those atoms are each site's nearest before the swap, and needn't be so afterwards. The distances that shorten by 0.4 Å or more, to under 3.6 Å, are 1 Ca–Ca from 3.28 to 2.85 Å, 3 Mo–O from 2.34 to 1.90 Å, 1 Mo–O from 2.68 to 1.93 Å, 1 Mo–O from 2.97 to 1.97 Å, 3 Ca–O from 2.97 to 2.45 Å, 1 Ca–O from 3.95 to 3.12 Å and 23 more, which may include new bonds. In all, 1 Ca and 6 O move by 0.6 to 0.9 Å.", "The crystal's gap in r²SCAN is 2.78 eV, and the swap leaves 6.0 electrons in it, about 0.5 eV above the valence band. Further filled levels lie up to about 0.2 eV above the valence band.", "One Ca lies 6.3 Å away, about as far as the supercell reaches, yet its bond to one O, which is 4.9 Å from the defect, goes from 2.27 to 2.43 Å. So the distortion may be that of the defect and its copies together, and a lone one's may differ. A learned potential (PET-OMat) gave DFT its first guesses, and found no other low minimum by pushing the atoms around this pair, leaving aside any in which it goes back. Also relaxed: Ca1–Mo (4.01 Å), 0.05 eV higher; Ca1–Mo (3.99 Å), 0.10 eV higher; Ca2–Mo (3.32 Å), 0.20 eV higher. A further pair was relaxed only with that potential, which puts Ca2–Mo (3.46 Å) higher, though it can misrank them.", "The remaining notes are on the crystal's structure and ground state.", "The crystal lies 8 meV per atom above another structure of this formula, one from Alexandria in space group R-3."]}, "run_times": {"this_property": ["The learned potential PET-OMat, relaxations of a supercell with an antisite pair (80 atoms, 5 defect positions): 79 s on 16 vCPUs (AMD EPYC).", "r²SCAN relaxation in a fixed cell, 5 runs (80 atoms, 6 k-points): from 25 s (6 steps) to 40 s (7 steps) on 16 vCPUs, summing to 2.7 min.", "r²SCAN single point, 11 runs (80 atoms): from 28 s to 50 s (both of those: 6 k-points, spin-polarised) on 16 vCPUs (AMD EPYC), summing to 6.4 min.", "r²SCAN single point, 2 runs (20 atoms): 7 s (24 k-points) and 15 s (64 k-points) on 4 vCPUs (AMD EPYC).", "Together these used 2.8 vCPU-hours.", "Its runs, timed or not, include those on the perfect crystal."]}}